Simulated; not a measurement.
{"formula": "Ce2Pt8P", "space_group": "Amm2", "property": "Bader charges", "method": {"name": "r²SCAN, with Bader's analysis of the density", "program": "our DFT code", "known_error": "In our tests on over 100 crystals, our DFT code's and VASP's mean charges of an element differed by 0.01 e in the median, and by about 0.3 e at most, in perchlorates, where our DFT code's match a calculation with all the electrons."}, "notes": ["Sites are numbered by element in the order of the structure's list, and are given only where an element's atoms differ by 0.05 e or more.", "A Bader charge is not an oxidation state: in a salt it's usually smaller, and in an alloy it also counts how the atoms share the space.", "Our own script averages the atoms' charges, and gives any maximum of the density on a bond between two like atoms of a non-metal or metalloid to those atoms.", "Electrons between the atoms, as in an electride, count as an atom's unless the density has a maximum there.", "The values leave out spin–orbit coupling.", "The remaining notes are on the crystal's structure and ground state.", "r²SCAN leaves the 4f electron of trivalent Ce at the Fermi level, which can make an insulator a metal. A partly filled 4f shell has several states in r²SCAN, and a calculation can end in one that is up to 0.1 eV per atom above the lowest.", "r²SCAN can give a metal moments that are too large, or that the real one lacks, and can choose the wrong order."], "caution": "The crystal's structure or ground state is in some doubt; see the notes after the results.", "structure": {"cell": {"a": 4.272, "b": 17.46, "c": 5.42}, "sites": [["Ce", "4d", 0, 0.1244, 0], ["Pt", "2a", 0, 0, 0.4898], ["Pt", "2b", 0.5, 0, 0.8636], ["Pt", "4d", 0, 0.2008, 0.5024], ["Pt", "4e", 0.5, 0.1097, 0.4949], ["Pt", "4e", 0.5, 0.247, 0.7592], ["P", "2b", 0.5, 0, 0.2717]], "relaxed_in": "r²SCAN", "starting_structure": "a calculated one from the Materials Project"}, "values": {"mean_charges_e": {"Ce": 1.76, "Pt": -0.47, "P": 0.23}, "charges_of_unlike_sites_e": {"Pt1": -0.4, "Pt2": -0.81, "Pt3": -0.45, "Pt4": -0.42, "Pt5": -0.41}, "mean_basin_volumes_Å3": {"Ce": 19.1, "Pt": 18.9, "P": 12.8}}, "ground_state": {"method": "r²SCAN", "program": "our DFT code", "energy_above_hull_meV_per_atom": 0, "magnetic_order": "ferromagnetic", "kind_of_order_is_decided_in_this_method": false}, "notes_on_the_results": {"notes": ["The remaining notes are on the crystal's structure and ground state.", "The magnetic order is undecided, since the lowest states are too close to rank with confidence."]}, "run_times": {"this_property": ["Our DFT code, r²SCAN single point with Bader charges (11 atoms, 432 k-points, spin-polarised): 6.3 min on 16 vCPUs (AMD EPYC)."]}}